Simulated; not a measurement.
{"series": "the reactions of one O vacancy (at O111, a vacancy of O) in a stack of amorphous HfO₂ on amorphous InGaZnO₄, by the reagent", "what_changes": "the reagent", "about": "These values are gathered from the members' own records, and the series may have further members that aren't given here. A pair of members is compared in the methods that have both. The methods disagree on it if two put it in opposite orders, each by more than any stated margin, and it's otherwise too close to tell if one is within that margin. Signs are counted likewise. A percentage is null where the mean size is within the margin. Agreement between methods doesn't show that they're right.", "quantities": [{"quantity": "the barrier from the start, in eV", "methods_and_checks": [{"for": ["H that leaves"], "about": "Plane-wave PAW DFT, with waves that fade out about a cutoff of 510 eV and end at 561, the one k-point (¼, ¼, ¼) and 0.01 eV of Gaussian smearing. A learned potential proposed each route, and r²SCAN and HSE06 each relaxed its ends and its elastic band, unless a member's note says otherwise. The other hybrids are single points on HSE06's path, and the other functionals on r²SCAN's. Each member has its own lowest route, so the partner atoms can differ, as well as what the series changes. A route has a start and an end. Each is this route's own local minimum, with the reactants or the products side by side, and their lowest form can lie well under it. Against 10 measured activation energies of H₂'s reaction with dangling bonds and of the H's loss, with zero-point terms, HSE06 was 0.35 eV off on average (16% of their size). That missed our marks, but beat predicting no change between like cases. The others' mean misses were: HISS 0.36 eV (17%), r²SCAN 0.39 eV (18%). At the Si and Ge of a channel, its barriers counted from H₂ in the gas were on average 0.33 eV too low (21%), and its energies to free an H atom 0.48 eV too high (18%). Some of the measured barriers count from H₂ dissolved in the oxide, which could move that first error by 0.1 eV (6%) either way. Those are all in Si, SiGe, SiC or SiO₂, and no other material's, passivant's or step's energy was checked."}, {"for": ["H₂"], "about": "Plane-wave PAW DFT, with waves that fade out about a cutoff of 510 eV and end at 561, the one k-point (¼, ¼, ¼) and 0.01 eV of Gaussian smearing. A learned potential proposed each route, and r²SCAN and HSE06 each relaxed its ends and its elastic band, unless a member's note says otherwise. The other hybrids are single points on HSE06's path, and the other functionals on r²SCAN's. Each member has its own lowest route, so the partner atoms can differ, as well as what the series changes. A route has a start and an end. Each is this route's own local minimum, with the reactants or the products side by side, and their lowest form can lie well under it. A site alone was relaxed once from the clean stack's structure, with no search for lower forms. Against 10 measured activation energies of H₂'s reaction with dangling bonds and of the H's loss, with zero-point terms, HSE06 was 0.35 eV off on average (16% of their size). That missed our marks, but beat predicting no change between like cases. The others' mean misses were: HISS 0.36 eV (17%), r²SCAN 0.39 eV (18%). At the Si and Ge of a channel, its barriers counted from H₂ in the gas were on average 0.33 eV too low (21%), and its energies to free an H atom 0.48 eV too high (18%). Some of the measured barriers count from H₂ dissolved in the oxide, which could move that first error by 0.1 eV (6%) either way. Those are all in Si, SiGe, SiC or SiO₂, and no other material's, passivant's or step's energy was checked."}], "members": [{"member": "H that leaves", "note": "The step is H in the O vacancy → the vacancy + H on a nearby anion, in a cell of charge +1. The two paths differ in whether Ga10–O107 changes, so some of the functionals' spread may come from that.", "HSE06": 1.08, "HISS": 1.27, "r²SCAN": 1.03}, {"member": "H₂", "note": "The step is the O vacancy + H₂ → 2 H on its cations. In r²SCAN another route's start, with the reactants placed otherwise, lies 0.09 eV under this one's, so the barrier from there is that much higher.", "HSE06": 0.52, "HISS": 0.57, "r²SCAN": 0.46, "r²SCAN+rVV10": 0.47, "RPBE": 0.47}], "agreement": {"margin": 0.05, "all methods": {"on_each_member's_sign": {"agree": 2, "disagree": 0}, "on_each_pair's_order": {"agree": 1, "disagree": 0}}, "HISS against HSE06": {"on_each_member's_sign": {"agree": 2, "disagree": 0}, "on_each_pair's_order": {"agree": 1, "disagree": 0}, "mean_difference": 0.12, "mean_absolute_difference_as_percent_of_the_mean_size": 15.0, "mean_absolute_difference_in_changes_between_members_as_percent_of_their_mean_size": 25.0}, "r²SCAN against HSE06": {"on_each_member's_sign": {"agree": 2, "disagree": 0}, "on_each_pair's_order": {"agree": 1, "disagree": 0}, "mean_difference": -0.055, "mean_absolute_difference_as_percent_of_the_mean_size": 6.9, "mean_absolute_difference_in_changes_between_members_as_percent_of_their_mean_size": 1.8}}}, {"quantity": "the reverse barrier, in eV", "methods_and_checks": [{"for": ["H that leaves"], "about": "Plane-wave PAW DFT, with waves that fade out about a cutoff of 510 eV and end at 561, the one k-point (¼, ¼, ¼) and 0.01 eV of Gaussian smearing. A learned potential proposed each route, and r²SCAN and HSE06 each relaxed its ends and its elastic band, unless a member's note says otherwise. The other hybrids are single points on HSE06's path, and the other functionals on r²SCAN's. Each member has its own lowest route, so the partner atoms can differ, as well as what the series changes. A route has a start and an end. Each is this route's own local minimum, with the reactants or the products side by side, and their lowest form can lie well under it. Against 10 measured activation energies of H₂'s reaction with dangling bonds and of the H's loss, with zero-point terms, HSE06 was 0.35 eV off on average (16% of their size). That missed our marks, but beat predicting no change between like cases. The others' mean misses were: HISS 0.36 eV (17%), r²SCAN 0.39 eV (18%). At the Si and Ge of a channel, its barriers counted from H₂ in the gas were on average 0.33 eV too low (21%), and its energies to free an H atom 0.48 eV too high (18%). Some of the measured barriers count from H₂ dissolved in the oxide, which could move that first error by 0.1 eV (6%) either way. Those are all in Si, SiGe, SiC or SiO₂, and no other material's, passivant's or step's energy was checked."}, {"for": ["H₂"], "about": "Plane-wave PAW DFT, with waves that fade out about a cutoff of 510 eV and end at 561, the one k-point (¼, ¼, ¼) and 0.01 eV of Gaussian smearing. A learned potential proposed each route, and r²SCAN and HSE06 each relaxed its ends and its elastic band, unless a member's note says otherwise. The other hybrids are single points on HSE06's path, and the other functionals on r²SCAN's. Each member has its own lowest route, so the partner atoms can differ, as well as what the series changes. A route has a start and an end. Each is this route's own local minimum, with the reactants or the products side by side, and their lowest form can lie well under it. A site alone was relaxed once from the clean stack's structure, with no search for lower forms. Against 10 measured activation energies of H₂'s reaction with dangling bonds and of the H's loss, with zero-point terms, HSE06 was 0.35 eV off on average (16% of their size). That missed our marks, but beat predicting no change between like cases. The others' mean misses were: HISS 0.36 eV (17%), r²SCAN 0.39 eV (18%). At the Si and Ge of a channel, its barriers counted from H₂ in the gas were on average 0.33 eV too low (21%), and its energies to free an H atom 0.48 eV too high (18%). Some of the measured barriers count from H₂ dissolved in the oxide, which could move that first error by 0.1 eV (6%) either way. Those are all in Si, SiGe, SiC or SiO₂, and no other material's, passivant's or step's energy was checked."}], "members": [{"member": "H that leaves", "note": "The step is H in the O vacancy → the vacancy + H on a nearby anion, in a cell of charge +1. The two paths differ in whether Ga10–O107 changes, so some of the functionals' spread may come from that.", "HSE06": 0.92, "HISS": 1.0, "r²SCAN": 0.79}, {"member": "H₂", "note": "The step is the O vacancy + H₂ → 2 H on its cations. In r²SCAN another route's start, with the reactants placed otherwise, lies 0.09 eV under this one's, so the barrier from there is that much higher.", "HSE06": 1.1, "HISS": 1.28, "r²SCAN": 1.03, "r²SCAN+rVV10": 1.02, "RPBE": 0.87}], "agreement": {"margin": 0.05, "all methods": {"on_each_member's_sign": {"agree": 2, "disagree": 0}, "on_each_pair's_order": {"agree": 1, "disagree": 0}}, "HISS against HSE06": {"on_each_member's_sign": {"agree": 2, "disagree": 0}, "on_each_pair's_order": {"agree": 1, "disagree": 0}, "mean_difference": 0.13, "mean_absolute_difference_as_percent_of_the_mean_size": 12.9, "mean_absolute_difference_in_changes_between_members_as_percent_of_their_mean_size": 55.6}, "r²SCAN against HSE06": {"on_each_member's_sign": {"agree": 2, "disagree": 0}, "on_each_pair's_order": {"agree": 1, "disagree": 0}, "mean_difference": -0.1, "mean_absolute_difference_as_percent_of_the_mean_size": 9.9, "mean_absolute_difference_in_changes_between_members_as_percent_of_their_mean_size": 33.3}}}, {"quantity": "the reaction energy, in eV", "methods_and_checks": [{"for": ["H that leaves"], "about": "Plane-wave PAW DFT, with waves that fade out about a cutoff of 510 eV and end at 561, the one k-point (¼, ¼, ¼) and 0.01 eV of Gaussian smearing. A learned potential proposed each route, and r²SCAN and HSE06 each relaxed its ends and its elastic band, unless a member's note says otherwise. The other hybrids are single points on HSE06's path, and the other functionals on r²SCAN's. Each member has its own lowest route, so the partner atoms can differ, as well as what the series changes. A route has a start and an end. Each is this route's own local minimum, with the reactants or the products side by side, and their lowest form can lie well under it. Against 10 measured activation energies of H₂'s reaction with dangling bonds and of the H's loss, with zero-point terms, HSE06 was 0.35 eV off on average (16% of their size). That missed our marks, but beat predicting no change between like cases. The others' mean misses were: HISS 0.36 eV (17%), r²SCAN 0.39 eV (18%). At the Si and Ge of a channel, its barriers counted from H₂ in the gas were on average 0.33 eV too low (21%), and its energies to free an H atom 0.48 eV too high (18%). Some of the measured barriers count from H₂ dissolved in the oxide, which could move that first error by 0.1 eV (6%) either way. Those are all in Si, SiGe, SiC or SiO₂, and no other material's, passivant's or step's energy was checked."}, {"for": ["H₂"], "about": "Plane-wave PAW DFT, with waves that fade out about a cutoff of 510 eV and end at 561, the one k-point (¼, ¼, ¼) and 0.01 eV of Gaussian smearing. A learned potential proposed each route, and r²SCAN and HSE06 each relaxed its ends and its elastic band, unless a member's note says otherwise. The other hybrids are single points on HSE06's path, and the other functionals on r²SCAN's. Each member has its own lowest route, so the partner atoms can differ, as well as what the series changes. A route has a start and an end. Each is this route's own local minimum, with the reactants or the products side by side, and their lowest form can lie well under it. A site alone was relaxed once from the clean stack's structure, with no search for lower forms. Against 10 measured activation energies of H₂'s reaction with dangling bonds and of the H's loss, with zero-point terms, HSE06 was 0.35 eV off on average (16% of their size). That missed our marks, but beat predicting no change between like cases. The others' mean misses were: HISS 0.36 eV (17%), r²SCAN 0.39 eV (18%). At the Si and Ge of a channel, its barriers counted from H₂ in the gas were on average 0.33 eV too low (21%), and its energies to free an H atom 0.48 eV too high (18%). Some of the measured barriers count from H₂ dissolved in the oxide, which could move that first error by 0.1 eV (6%) either way. Those are all in Si, SiGe, SiC or SiO₂, and no other material's, passivant's or step's energy was checked."}], "members": [{"member": "H that leaves", "note": "The step is H in the O vacancy → the vacancy + H on a nearby anion, in a cell of charge +1. The two paths differ in whether Ga10–O107 changes, so some of the functionals' spread may come from that.", "HSE06": 0.16, "HISS": 0.27, "r²SCAN": 0.24}, {"member": "H₂", "note": "The step is the O vacancy + H₂ → 2 H on its cations. In r²SCAN another route's start, with the reactants placed otherwise, lies 0.09 eV under this one's, so the barrier from there is that much higher.", "HSE06": -0.58, "HISS": -0.71, "r²SCAN": -0.57, "r²SCAN+rVV10": -0.55, "RPBE": -0.4}], "agreement": {"margin": 0.05, "all methods": {"on_each_member's_sign": {"agree": 2, "disagree": 0}, "on_each_pair's_order": {"agree": 1, "disagree": 0}}, "HISS against HSE06": {"on_each_member's_sign": {"agree": 2, "disagree": 0}, "on_each_pair's_order": {"agree": 1, "disagree": 0}, "mean_difference": -0.01, "mean_absolute_difference_as_percent_of_the_mean_size": 32.4, "mean_absolute_difference_in_changes_between_members_as_percent_of_their_mean_size": 32.4}, "r²SCAN against HSE06": {"on_each_member's_sign": {"agree": 2, "disagree": 0}, "on_each_pair's_order": {"agree": 1, "disagree": 0}, "mean_difference": 0.045, "mean_absolute_difference_as_percent_of_the_mean_size": 12.2, "mean_absolute_difference_in_changes_between_members_as_percent_of_their_mean_size": 9.5}}}]}